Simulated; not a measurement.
{"formula": "HfNiPdPt", "space_group": "Pmmm", "property": "relaxed structure and formation energy", "method": {"name": "r²SCAN", "program": "dft", "known_error": "On alloys and other crystals with few anions or none in our tests, it missed measured formation enthalpies by 0.05 eV per atom and volumes by 1.5% on average. Its competing phases and elements may have used any of our builds. Put on one zero, their energies agreed within 0.13 meV per atom in nine of ten, but about one magnetic run in fifty ended in another state."}, "notes": ["A learned potential took the relaxation's first steps, and DFT finished it. No distortion of lower symmetry was looked for, except any that an order of spins or orbitals brings, so the crystal may be unstable against one.", "The values with spin–orbit coupling rest on a further run, with no atom moved. All the others leave it out.", "The hull is built from a list of measured and predicted phases of these elements, in the same method. Most of those were relaxed by a learned potential and then loosely by DFT, which in a few left the potential's cell as it was.", "In our tests the cohesive energies of 22 transition metals missed by 0.4 eV per atom on average, and a compound carries its elements' errors in proportion.", "The states at the Fermi level are averaged over about 0.1 eV.", "Our list of phases has no other structure of this formula, so none was compared."], "structure": {"cell": {"a": 3.883, "b": 3.91, "c": 3.928}, "sites": [["Hf", "1a", 0, 0, 0], ["Ni", "1g", 0, 0.5, 0.5], ["Pd", "1d", 0.5, 0, 0.5], ["Pt", "1f", 0.5, 0.5, 0]], "relaxed_in": "r²SCAN", "before_relaxation": {"source": "a calculated one from the Alexandria database", "space_group": "Pmmm", "cell": {"a": 3.908, "b": 3.935, "c": 3.974}, "sites": [["Hf", "1a", 0, 0, 0], ["Ni", "1g", 0, 0.5, 0.5], ["Pd", "1d", 0.5, 0, 0.5], ["Pt", "1f", 0.5, 0.5, 0]]}}, "values": {"formation_energy_eV_per_atom": -0.838, "energy_above_hull_meV_per_atom": 28, "cohesive_energy_eV_per_atom": 6.04, "band_gap_eV": 0.0, "states_at_fermi_level_per_eV_per_atom": 0.11, "unenhanced_sommerfeld_coefficient_mJ_per_K2_per_mol_of_atoms": 0.27, "density_g_per_cm3": 15.0, "volume_Å3_per_atom": 14.91, "magnetic_order": "none", "formation_energy_with_spin_orbit_eV_per_atom": -0.833, "band_gap_with_spin_orbit_eV": 0.0, "states_at_fermi_level_with_spin_orbit_per_eV_per_atom": 0.1, "dimensions_of_bonding": 3, "is_polar": false, "nearest_neighbours_Å": {"Hf–Pt": 2.76, "Ni–Pd": 2.76}, "neighbours": {"Hf": "4 Pt at 2.76 Å, 4 Pd at 2.76 Å and 4 Ni at 2.77 Å [cuboctahedron]", "Ni": "4 Pd at 2.76 Å, 4 Pt at 2.76 Å and 4 Hf at 2.77 Å [cuboctahedron]", "Pd": "4 Ni at 2.76 Å, 4 Hf at 2.76 Å and 4 Pt at 2.77 Å [cuboctahedron]", "Pt": "4 Hf at 2.76 Å, 4 Ni at 2.76 Å and 4 Pd at 2.77 Å [cuboctahedron]"}, "shortest_distances_of_other_pairs_Å": {"Hf–Hf": 3.88, "Ni–Ni": 3.88, "Pd–Pd": 3.88, "Pt–Pt": 3.88}, "lowest_mixture_of_other_formulas": [{"formula": "HfNi2Pt", "space_group": "Cmcm", "share_of_atoms": 0.5, "formation_energy_eV_per_atom": -0.748, "structure_is_by_analogy": true}, {"formula": "HfPd2Pt", "space_group": "P4/mmm", "share_of_atoms": 0.5, "formation_energy_eV_per_atom": -0.983, "structure_is_from": "Alexandria"}], "energy_above_that_mixture_meV_per_atom": 28}, "notes_on_the_results": {"notes": ["The formation energy is relative to hcp Hf, ferromagnetic fcc Ni, fcc Pd (ferromagnetic in r²SCAN, unlike the real metal; the moments lower that metal by about 10 meV per Pd atom) and fcc Pt.", "No lower state came from starting with parallel spins."]}, "run_times": {"relaxation_and_ground_state": ["The learned potential PET-OMat, first guess at the structure, which DFT may not use (4 atoms): 9 s on 4 vCPUs (Intel Xeon).", "r²SCAN single point, 4 runs (4 atoms): from 9 s (588 k-points, light settings) to 12 s (588 k-points, spin-polarised, light settings) on 4 vCPUs (AMD EPYC), summing to 43 s.", "r²SCAN relaxation (4 atoms, 640 k-points, 4 steps): 17 s on 4 vCPUs (AMD EPYC).", "r²SCAN relaxation (4 atoms, 3,456 k-points, 4 steps): 20 s on 16 vCPUs (AMD EPYC).", "r²SCAN single point with band energies (4 atoms, 686 k-points, bands at 559 k-points): 19 s on 4 vCPUs (AMD EPYC).", "r²SCAN single point with density of states (4 atoms, 2,304 k-points): 26 s on 4 vCPUs (AMD EPYC).", "r²SCAN+SOC single point with density of states (4 atoms, 2,304 k-points): 28 s on 16 vCPUs (AMD EPYC).", "Together these used 20 vCPU-minutes."]}}